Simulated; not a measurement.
{"formula": "KTlZnCl4", "space_group": "P2_1/m", "property": "orbital make-up of the electronic states", "method": {"name": "r²SCAN+rVV10, with Löwdin's projections of the states", "program": "our DFT code", "known_error": "In our tests on 61 crystals, our DFT code and VASP agreed within 0.05 eV on a centre and 1 point on a share nine times in ten, but another choice of orbitals often changes a share by 10 to 60% of itself, and typically moves a centre by 0.1 eV, or by 0.3 for an early metal's d and 0.7 for a metal's p."}, "notes": ["Our DFT code projects the states on free atoms' orbitals, made orthogonal by Löwdin's method, and our own script averages over energy, so counts and shares are approximate.", "A shell's centre is the mean energy of the middle 80% of its filled states, over all its element's atoms, and its marks are the means around their 10% and 90% points. Its count includes its share of the bonds, so a formally empty shell has one too.", "In our tests against measurement (in arXiv:1505.05245 and arXiv:2007.11150), r²SCAN put the d states of Zn and Cd 1.6 to 3.2 eV too high.", "Energies are from the valence-band top, and states are counted down to −17 eV. A shell may have gaps between its marks, so its centre is a mean and needn't be a level. Weight in a distant band can pull a mark far out, and the centre too.", "The shares of the highest filled and the lowest empty state are means over any states that are degenerate with them. Those within 0.3 eV can differ, since a flatter band nearby can outweigh that state.", "The rest of the states lies in shells that aren't named, such as most elements' outer s, or in no orbital, as between the atoms. At the lowest empty state it is so large that the named shells are a poor description. Most metals' empty p shells aren't projected on, so their neighbours' counts and shares take in part of that weight.", "These states are calculated without spin–orbit coupling, which would split Tl 6p.", "The remaining notes are on the crystal's structure and ground state.", "Without spin–orbit coupling, the gap in r²SCAN+rVV10 of a halide of Tl or Pb is typically about 10% too narrow.", "With spin–orbit coupling a gap in r²SCAN+rVV10 is usually too narrow, so it needn't be nearer the real one than the gap without."], "values": {"filled_shells": {"K 3p": {"electrons_per_atom": 6.0, "centre_eV": -11.67, "lower_mark_eV": -11.7, "upper_mark_eV": -11.6}, "Tl 6s": {"electrons_per_atom": 2.0, "centre_eV": -2.64, "lower_mark_eV": -4.3, "upper_mark_eV": -0.2}, "Tl 6p": {"electrons_per_atom": 0.7, "centre_eV": null, "lower_mark_eV": null, "upper_mark_eV": -1.1}, "Zn 3d": {"electrons_per_atom": 10.0, "centre_eV": -5.11, "lower_mark_eV": -5.3, "upper_mark_eV": -3.7}, "Cl 3p": {"electrons_per_atom": 5.6, "centre_eV": -1.51, "lower_mark_eV": -3.6, "upper_mark_eV": -0.6}}, "shares_within_0.3_eV_of_the_valence_band_top_percent": {"Cl 3p": 70, "Tl 6s": 25, "Zn 3d": 3, "the rest": 1}, "shares_within_0.3_eV_of_the_conduction_band_bottom_percent": {"Tl 6p": 57, "Cl 3p": 9, "Tl 6s": 1, "the rest": 34}, "shares_of_the_highest_filled_state_percent": {"Cl 3p": 68, "Tl 6s": 28, "Zn 3d": 3, "the rest": 1}, "shares_of_the_lowest_empty_state_percent": {"Tl 6p": 50, "Cl 3p": 8, "the rest": 42}}, "structure": {"cell": {"a": 6.621, "b": 6.919, "c": 8.961, "beta": 110.05}, "sites": [["K", "2e", 0.1983, 0.25, 0.0359], ["Tl", "2e", 0.2991, 0.25, 0.5835], ["Zn", "2e", 0.7981, 0.25, 0.2168], ["Cl", "2e", 0.575, 0.25, 0.3556], ["Cl", "2e", 0.6277, 0.25, 0.9495], ["Cl", "4f", -0.0237, 0.494, 0.7239]], "relaxed_in": "r²SCAN+rVV10", "starting_structure": "a calculated one from the Alexandria database"}, "ground_state": {"method": "r²SCAN+rVV10", "program": "our DFT code", "energy_above_hull_meV_per_atom": 4, "magnetic_order": "none"}, "notes_on_the_results": {"notes": ["Part of Tl 6p lies far down, among the s bands, which pull its lower mark down to −14.1 eV, and can pull its centre too, which comes out at −4.70 eV, so neither is given as a value.", "The highest energy at which K 3p holds most of the states is −11.57 eV, and the next band begins 2.25 eV above that."]}, "run_times": {"this_property": ["Our DFT code, r²SCAN+rVV10 single point with density of states (14 atoms, 48 k-points, 504-point k-mesh for the density of states): 20 s on 16 vCPUs (AMD EPYC)."]}}